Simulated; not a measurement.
{"material": "amorphous Si₇₅Zr₂₅ oxynitride with 14% N", "nominal_atomic_percent": {"N": 9.12, "O": 56.03, "Si": 26.14, "Zr": 8.71}, "how_its_cells_were_made": "The learned potential PET-MAD-S 1.6 cooled 6 melts of about 100 atoms (starting temperature 3800 to 4500 K) at 83 to 99 K/ps, with its pressure corrected to DFT's, to 45% of their starting temperature, and then to 300 K in a few ps. VASP, in r²SCAN+rVV10 without spin, then relaxed each glass's atoms and volume at 0 K. Springs kept the hot anions from pairing. So fast a quench leaves more disorder than a real glass has, and the composition may really crystallise or unmix.", "cell": "Number 1 of 6. One cell's values scatter about the glass's.", "atoms_in_the_cell": {"N": 10, "O": 57, "Si": 27, "Zr": 9}, "structure": {"method": "A learned potential's quench, last relaxed in r²SCAN+rVV10 by our DFT code.", "cubic_cell_side_angstrom": 11.001, "positions_angstrom": {"N": [[5.39, 4.11, 8.65], [3.82, 2.03, 10.33], [1.69, 5.58, 6.1], [6.95, 10.46, 8.07], [6.93, 6.95, 2.44], [2.36, 1.25, 1.82], [4.56, 2.7, 2.11], [6.68, 2.13, 9.59], [9.11, 8.11, 1.14], [1.55, 2.82, 5.27]], "O": [[8.57, 0.02, 9.75], [9.14, 0.29, 3.17], [3.84, 6.36, 8.11], [8.73, 1.54, 7.76], [2.38, 0.36, 5.15], [8.71, 8.84, 3.57], [8.53, 8.29, 9.46], [8.77, 4.98, 8.09], [1.0, 7.09, 1.74], [0.47, 4.11, 2.83], [9.26, 2.84, 3.66], [3.62, 9.19, 5.15], [3.2, 4.64, 3.93], [1.02, 9.87, 0.77], [5.98, 2.06, 4.41], [9.77, 1.9, 1.27], [9.07, 5.37, 3.05], [4.38, 10.98, 8.72], [6.83, 9.61, 1.93], [2.91, 9.67, 2.53], [3.97, 6.78, 5.48], [7.65, 6.14, 10.58], [10.45, 4.71, 5.21], [2.08, 8.44, 9.7], [0.23, 3.85, 0.07], [10.98, 6.5, 7.91], [8.99, 3.56, 10.23], [2.76, 1.73, 7.66], [4.76, 0.03, 0.93], [5.42, 4.03, 0.11], [8.74, 7.17, 6.19], [1.14, 8.41, 6.68], [9.9, 10.17, 5.49], [5.18, 0.32, 6.27], [2.73, 4.26, 1.22], [4.92, 8.25, 0.84], [4.25, 4.46, 6.31], [1.65, 5.61, 9.67], [6.61, 4.22, 2.84], [4.59, 5.8, 1.83], [2.04, 0.13, 9.74], [6.43, 9.59, 10.4], [10.27, 6.33, 10.53], [6.35, 6.06, 7.28], [0.61, 10.37, 3.16], [4.72, 8.86, 7.36], [0.31, 3.64, 7.55], [7.34, 10.78, 4.95], [7.16, 5.62, 4.85], [6.27, 8.02, 5.55], [4.72, 8.06, 3.3], [10.88, 9.82, 9.29], [0.23, 8.04, 4.29], [5.03, 10.77, 3.68], [10.84, 1.71, 9.86], [7.27, 1.84, 2.15], [0.65, 0.55, 6.83]], "Si": [[5.23, 2.93, 9.83], [5.33, 10.36, 7.59], [4.9, 5.24, 7.59], [5.9, 0.49, 4.85], [10.08, 4.24, 3.66], [8.88, 7.19, 10.68], [10.14, 2.68, 10.92], [5.28, 7.22, 2.05], [1.75, 10.71, 2.05], [7.68, 9.65, 9.41], [7.54, 1.02, 8.74], [1.92, 1.46, 6.26], [7.86, 8.38, 2.22], [4.05, 9.49, 3.62], [0.82, 4.12, 6.1], [4.67, 8.14, 5.89], [8.84, 1.72, 2.56], [3.23, 5.35, 5.41], [5.67, 9.7, 0.77], [7.44, 5.55, 3.28], [3.87, 1.43, 1.0], [3.21, 1.01, 9.07], [1.26, 9.75, 10.09], [4.37, 4.29, 1.31], [6.11, 2.68, 2.91], [8.75, 10.29, 4.39], [7.2, 6.74, 6.03]], "Zr": [[2.0, 7.04, 8.25], [10.74, 6.93, 5.97], [0.91, 9.89, 5.32], [2.23, 3.08, 3.21], [7.38, 4.54, 9.35], [1.19, 5.5, 0.56], [10.35, 0.55, 8.41], [10.51, 4.82, 8.99], [10.85, 8.48, 2.33]]}}, "density": {"method": "The volume that VASP's r²SCAN+rVV10 gave after the learned potential's quench.", "known_error": "It was 4% from the measured density (root mean square) in 45 oxide glasses and dense films.", "g_per_cm3": 3.28}, "thermal_conductivity": {"method": "Calculated by the harmonic theory of Allen and Feldman, in r²SCAN+rVV10 without spin, by our plane-wave PAW DFT code. That relaxed the cell's atoms again at its volume, to 0.003 eV/Å, and found its force constants by perturbation theory, at 500 eV and Γ. They were interpolated to 4×4×4 wavevectors, with the long-ranged forces of the Born charges. A mode's diffusivity sums its couplings to the others by the heat flux, and we gave that sum's delta function a Gaussian's standard deviation of 1.4 meV, which is four spacings of the lower half of the modes. The modes have Bose–Einstein statistics, and the structure is frozen at every temperature. Anharmonicity, the long free paths of sound waves, any electrons' heat and a film's interfaces are left out.", "known_error": "It usually reads low, and it failed its check on films. For about 55 bulk oxide glasses at room temperature, it gave a median 0.8 of the measured value, and 0.65 to 1.1 for eight in ten. About a quarter of those were measured as diffusivities, which we multiplied by our own heat capacities. For 19 oxide and nitride films the median was 0.8 too, but that range was 0.5 to 1.6, and it predicted the changes between one laboratory's films no better than assuming none. In–Zn and In–Ga–Zn oxides read 0.45 to 0.75, and no oxide of Hf or Zr could be checked. Other temperatures are nearly unchecked, and the cold values can be much lower still, as Si₃N₄'s was at 100 K.", "at_300_k_w_per_m_k": 0.869, "along_x_y_and_z_at_300_k_w_per_m_k": [0.81, 0.971, 0.827], "by_temperature_w_per_m_k": {"100 K": 0.411, "150 K": 0.583, "200 K": 0.708, "250 K": 0.8, "300 K": 0.869, "400 K": 0.965, "500 K": 1.03, "600 K": 1.06}}, "dielectric_response": {"method": "Perturbation theory in r²SCAN+rVV10 by our DFT code, on a shifted 2×2×2 mesh, with the ions' part from the harmonic modes at Γ. One soft mode can dominate that part in a cell.", "known_error": "These weren't themselves checked against measurements. In 356 oxide cells both constants were a median 2% above those of a method in VASP, whose static constant erred by about 25% against measured oxides. That one was 1.6 to 1.8 times too high for five of nine films with much La or Zr, and only 0.4 to 0.6 of the four highest measured constants, those of Nb₂O₅, SrTa₂O₆, LaLuO₃ and a bismuth borate.", "electronic_dielectric_constant": 3.1, "static_dielectric_constant": 7.96, "mean_born_charges_e": {"N": -2.26, "O": -1.94, "Si": 3.39, "Zr": 4.64}}, "run_times": ["r²SCAN+rVV10 relaxation, perturbation theory with a field and Allen–Feldman sums in our DFT code (103 atoms): 472 s on 16 vCPUs (AMD EPYC)."]}